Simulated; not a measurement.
{"title": "Mo dissolved in Au", "series": ["Guests in Au, on the host's site", "Mo in elemental metals, on the host's site"], "method": "Plane-wave PAW DFT in our DFT code, in a neutral periodic cell of the ideal crystal, of fixed size, at 0 K, with no zero-point energy or spin–orbit coupling. The learned potential PET-MAD-S 1.6 proposed starting structures, and gives none of the values. r²SCAN relaxed them with quicker settings: a 2×2×2 k-mesh, a smearing of 0.2 eV, coarser grids, larger cores for a host's late metals, and plane waves that fade out around 390 eV. r²SCAN's energies are single points at those structures, on a 6×6×6 mesh (interpolated from a coarser one) with that cutoff at 450 eV and a search for lower electronic and magnetic states, and are extrapolated from a smearing of 0.1 eV to none. PBEsol, RPBE and optB86b-vdW gave single points on the coarse mesh, with spin only where r²SCAN has moments and with those structures stretched to each one's own lattice, and take r²SCAN's correction for the mesh.", "definitions": "A solution energy is that of putting one guest atom in the crystal, and is positive where that costs energy. The guest comes from body-centred cubic Mo. A removed host atom joins the host. A relaxation volume is by how much the defect would swell a free crystal, from the cell's pressure. The strain energy is roughly what that swelling would take off the solution energy, and hasn't been taken off. A route's highest saddle includes the making of any vacancy, and so is its activation energy in equilibrium, along its easiest direction. Routes and sites that aren't listed aren't compared, and may be lower.", "known_errors": "These solution energies haven't been checked against measurements. In metals, solutes' activation energies by vacancies were on average 6% off the measured ones, and their differences 74%. That misses our mark for the differences. In tests, a final mesh 1.6 times as dense moved 9 solution energies by 0.03 eV on average (0.9% of their size, and 0.06 eV at most). Cells of twice the size moved 15 solution energies by 0.05 eV on average (1.4% of their size, and 0.19 eV at most). VASP in our DFT code's place moved 9 solution energies by 0.01 eV on average (0.3% of their size, and 0.03 eV at most).", "host": {"name": "Au", "structure": "face-centred cubic", "space_group": "Fm-3m (225)", "r²SCAN lattice constants, Å": [4.125, 4.125, 4.125], "r²SCAN bulk modulus, GPa": 154, "supercell": "108 sites, at least 12.37 Å from their images"}, "sites": {"on the Au site": {"solution energy, eV": {"r²SCAN": 1.3, "PBEsol": 1.22, "RPBE": 1.4, "optB86b-vdW": 1.32}, "agreement": "r²SCAN, PBEsol, RPBE and optB86b-vdW put it from 1.22 to 1.40 eV, a spread of 14% of r²SCAN's value.", "in r²SCAN": {"guest's nearest atoms' distances, Å": {"Au": [2.89, 2.89, 2.89, 2.89, 2.89, 2.89, 2.89, 2.89, 2.89, 2.89, 2.89, 2.89]}, "guest's Bader charge, e": 1.09, "guest's Bader volume, Å³": 14.4, "guest's moment, μB": 2.49, "relaxation volume, Å³": 0.5, "guest's moment in the other methods, μB": {"PBEsol": 1.16, "RPBE": 2.02, "optB86b-vdW": 1.4}, "those distances in the perfect crystal, Å": {"Au": [2.92, 2.92, 2.92, 2.92, 2.92, 2.92, 2.92, 2.92, 2.92, 2.92, 2.92, 2.92]}, "guest's distance from the site, Å": 0.0, "largest move of a host atom, Å": 0.04, "strain energy of the fixed cell, eV": 0.0, "atoms around the guest (x y z from it, Å)": "Au 0.00 2.04 2.04; Au 0.00 2.04 -2.04; Au 0.00 -2.04 2.04; Au 0.00 -2.04 -2.04; Au -2.04 -2.04 0.00; Au -2.04 0.00 2.04; Au 2.04 -2.04 0.00; Au 2.04 0.00 2.04; Au -2.04 0.00 -2.04; Au 2.04 0.00 -2.04; Au -2.04 2.04 0.00; Au 2.04 2.04 0.00"}}}, "compared": {"each route's highest saddle over the guest on its lowest site, eV": {"by vacancies": {"r²SCAN": 1.55, "PBEsol": 2.22, "RPBE": 1.46, "optB86b-vdW": 2.02}}}, "run_times": ["r²SCAN relaxation of the perfect supercell, in our DFT code (108 atoms): 112 s on 16 vCPUs (AMD EPYC).", "r²SCAN single points at the full cutoff, on the fine mesh with a search for lower electronic states, and on the coarse mesh, in our DFT code, 2 runs (108 atoms): 39 to 64 s each on one H100.", "single points in PBEsol, RPBE, optB86b-vdW, in our DFT code, 2 runs (108 atoms): 16 to 36 s each on one H100.", "relaxations of a reference crystal or molecule in each functional, in our DFT code, 4 runs (1 atoms): 5 to 14 s each on 8 vCPUs (AMD EPYC, Intel Xeon).", "a search for single sites' forms with the learned potential PET-MAD-S 1.6, which only proposes structures (108 atoms): 69 s on 4 vCPUs (Intel Xeon).", "r²SCAN relaxations of one site, in our DFT code (108 atoms): 463 s on 8 vCPUs (AMD EPYC)."]}